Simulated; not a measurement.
{"formula": "CuF", "space_group": "F-43m", "property": "relaxed structure and ground state", "method": {"name": "PBEsol", "program": "VASP 6.6.1", "in_general": "The crystal is relaxed with density functional theory in VASP, a plane-wave PAW code, using PBEsol, a GGA functional, with spin. DFT starts from a learned potential's guess (PET-MAD or PET-OMat) where that lies near the starting structure, and from the starting structure too where the guess goes far. A few collinear magnetic orders are tried wherever a moment survives, and the relaxation keeps the starting symmetry unless such an order lowers it. All this is at 0 K, for perfectly ordered crystals, without zero-point energy, spin–orbit coupling, a Hubbard U or long-range dispersion forces. VASP gives the energies, forces and stresses, and our own optimiser moves the atoms and the cell, with the stress corrected for the finite cutoff.", "caveats": ["This zinc-blende CuF rests on an early report, and its existence is doubted."]}, "structure": {"cell": {"a": 4.765}, "sites": [["Cu", "4a", 0, 0, 0], ["F", "4c", 0.25, 0.25, 0.25]], "relaxed_in": "PBEsol", "starting_structure": "a calculated one from the Materials Project", "before_relaxation": {"space_group": "F-43m", "cell": {"a": 4.847}, "sites": [["Cu", "4a", 0, 0, 0], ["F", "4c", 0.25, 0.25, 0.25]]}}, "values": {"volume_Å3_per_atom": 13.52, "density_g_per_cm3": 5.07, "formation_energy_eV_per_atom": -0.704, "band_gap_eV": 0.0, "magnetic_order": "none"}, "notes_on_the_results": {"notes": ["Relaxed CuF: space group F-43m, 2 atoms in the primitive cell, 13.52 Å³ per atom, 5.07 g/cm³", "Neighbours: Cu has 4 F at 2.06 Å [CuF₄ tetrahedron]. F has 4 Cu at 2.06 Å. The shortest Cu–Cu distance is 3.37 Å.", "Formation energy: −0.704 eV per atom, from fcc Cu (space group Fm-3m) and F₂ molecules.", "Magnetism: no moments. No lower state came from starting with parallel or opposed spins. The first, coarse run had moments, which died in the relaxation.", "Band gap (PBEsol): none, so it is a metal. The density of states at the Fermi level, averaged over about 0.1 eV, is 0.80 per eV per atom."]}, "run_times": {"this_calculation": ["The learned potential PET-MAD, first guess at the structure, which DFT may not use (2 atoms): 13 s on 4 vCPUs (Intel Xeon).", "VASP, PBEsol single point, 5 runs (light settings): from 4 s (2 atoms, 8×8×8 k-mesh) to 11 s (4 atoms, 256 k-points, spin-polarised) on 16 vCPUs, summing to 36 s.", "The learned potential PET-OMat, finite-difference Hessian to precondition DFT's relaxation, 3 runs (2 atoms): 8 to 10 s each on 4 vCPUs (Intel Xeon), summing to 26 s.", "VASP, PBEsol relaxation, 3 runs (2 atoms, 3 steps): from 19 s (16×16×16 k-mesh) to 28 s (12×12×12 k-mesh, spin-polarised) on 16 vCPUs (AMD EPYC), summing to 71 s.", "VASP, PBEsol single point with band energies (2 atoms, 12×12×12 k-mesh, bands at 145 k-points): 11 s on 16 vCPUs (Intel Xeon).", "Together these used 34 vCPU-minutes."]}}